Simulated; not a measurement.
{"formula": "Hf2ZrAu6", "space_group": "C2/m", "property": "optical response and colour of a metal", "method": {"name": "r²SCAN", "program": "dft", "known_error": "In our tests on 21 metals, its reflectance near 633 nm missed the measured one by 4 percentage points in the median, but by 19 to 28 in copper, TiN and AuAl₂, and in an earlier test by 38 in VN."}, "notes": ["The spectrum is that of independent particles, without local fields or spin–orbit coupling. The free electrons' damping isn't calculated, but taken as 0.1 eV. The transitions between bands are smeared by 0.1 eV, and their lifetimes, which would smooth peaks and dips, are left out.", "A reflectance is a flat surface's at normal incidence, and the colour is that of its mirror reflection in daylight. They and ε are means over polarisations. The film is free-standing and has that mean ε, and the sunlight is AM1.5G. The sphere is far smaller than the wavelength, and a value for a range is a mean over photon energy.", "r²SCAN puts the filled d bands of Au too high, so any transitions from them begin too low, in a true metal by some tenths of an eV.", "The lowest plasmon is taken as the first energy at which ε₁ rises through zero with an ε₂ under 2, or under 5 if that zero is sharp. The strongest peak of energy loss can lie far higher. Over 8 eV ε₁ often grazes zero, so the plasmon can be many eV wide, and another zero could have counted. Its energy hasn't been tested against measurement."], "structure": {"cell": {"a": 4.982, "b": 15.663, "c": 4.982, "beta": 119.81}, "sites": [["Hf", "4g", 0, 0.166, 0], ["Zr", "2c", 0, 0, 0.5], ["Au", "4i", 0.3323, 0, 0.1668], ["Au", "8j", 0.168, 0.3338, 0.3341]], "relaxed_in": "r²SCAN", "starting_structure": "a calculated one from the Alexandria database"}, "values": {"unscreened_plasma_energy_of_free_electrons_eV": 3.25, "least_unscreened_plasma_energy_over_polarisations_eV": 2.91, "polarisation_of_plasmon_and_onset": "in the direction in which the crystal conducts best", "lowest_plasmon_eV": 12.09, "interband_onset_eV": null, "reflectance_percent": {"450 nm": 45, "550 nm": 48, "633 nm": 48, "650 nm": 48}, "permittivity_at_633_nm": {"ε1": 5.7, "ε2": 18}, "interband_ε2": {"0.5 eV": 51, "0.75 eV": 35, "1 eV": 25, "1.25 eV": 21, "1.5 eV": 19, "2 eV": 18, "3 eV": 14, "5 eV": 13}, "colour_CIELAB": {"L*": 75, "a*": 0, "b*": 3, "C*": 3}, "sunlight_absorbed_by_an_opaque_piece_percent": 48, "daylight_through_a_10_nm_film_percent": 26, "width_of_hyperbolic_range_eV": 0.0, "absorption_of_a_small_sphere_in_water_um2_per_um3": {"400 to 700 nm": 14, "700 to 1350 nm": 5.8}, "mean_interband_ε2_from_800_to_2500_nm": 29}, "ground_state": {"method": "r²SCAN", "program": "dft", "energy_above_hull_meV_per_atom": 54, "magnetic_order": "none"}, "notes_on_the_results": {"notes": ["The free electrons' plasma energy is 3.25 eV (3.8 along b, 3.0 at 24° from a and 2.9 at 54° from c). The plasmon is given for light polarised in the direction in which the crystal conducts best. That polarisation's ε₁ first rises through zero at 1.52 eV, but with an ε₂ of 16 that is too damped to count as a plasmon. The lowest zero that is sharp, or has little loss, is the plasmon at 12.09 eV.", "Up to 8 eV, the mean ε₂ of the transitions between bands has a local peak of 13 at 5.2 eV. For light polarised in the direction in which the crystal conducts best, the ε₂ of the transitions between bands is already over 1 at 0.3 eV, the lowest energy that is looked at, so no onset is given. A clear window, in which it stays under 1 just above the plasmon, is looked for only where the plasmon lies under 5 eV.", "At 633 nm, depending on the polarisation, the reflectance runs from 46 to 51%, a contrast of 5 points.", "The absorption of a small sphere of it in water has no strong, clear peak between 0.5 and 5 eV, but rises to 32 μm² per μm³ by 5 eV. The sphere's plasmon needs ε₁ near −3.5 and a small ε₂.", "From 0.40 eV to 1.51 eV, ε₁ is negative for one polarisation and positive for another, and that is the widest of several such stretches. But to count as hyperbolic it has to be larger in size than ε₂ in both, and no such range is 0.05 eV wide. Within that stretch it comes nearest at 0.97 eV, where ε is −9.3 + 28i along b and 8.4 + 25i at 52° from a."]}, "run_times": {"this_property": ["r²SCAN single point with independent-particle optics (9 atoms, 375 k-points, 155 bands, k·p interpolation between the k-points): 3.2 min on 4 vCPUs (AMD EPYC)."]}}